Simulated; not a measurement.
{"formula": "FeNi3", "space_group": "I4/mmm", "property": "magnetic moments under pressure", "method": {"name": "r²SCAN, from cells of slightly less and more volume with the shape and atoms relaxed, at 0 K", "program": "dft", "known_error": "In our tests of r²SCAN on three strongly magnetic metals, the net moment's fall with pressure was within 12% of the measured one in two of them, but three times too small in YFe₂, and in 29 crystals whose d ln m/d ln V was 1 or more, another meta-GGA found no magnetic order in half, and typically differed by a factor of two in the rest."}, "notes": ["The remaining notes are on the crystal's structure and ground state.", "r²SCAN puts the magnetic metals Cr, Fe and Co too low in energy beside many of their compounds, so one that has been made can seem unstable, most of all where that element is among its competing phases.", "r²SCAN can give a metal moments that are too large, or that the real one lacks, and can choose the wrong order."], "structure": {"cell": {"a": 3.514, "c": 7.02}, "sites": [["Fe", "2a", 0, 0, 0], ["Ni", "2b", 0, 0, 0.5], ["Ni", "4d", 0, 0.5, 0.25]], "relaxed_in": "r²SCAN", "starting_structure": "a calculated one from the Materials Project"}, "values": {"log_moment_slope_with_log_volume": 0.54, "hydrostatic_bulk_modulus_GPa": 209}, "ground_state": {"method": "r²SCAN", "program": "dft", "energy_above_hull_meV_per_atom": 32, "magnetic_order": "ferromagnetic"}, "notes_on_the_results": {"notes": ["With 2% less and more volume (steps of 0.02 in ln V), and the shape and atoms relaxed, in the same magnetic order, the pressure changes by +4.40 and −3.98 GPa, which is a bulk modulus of 209 GPa. Each 1% of volume changes a by 0.35% and c by 0.30%.", "The integral of the spin density's size, which is 1.49 μB per atom, changes by −1.06% when squeezed and by +1.11% when stretched, so d ln m/d ln V is 0.54. The net moment changes by −0.043 and +0.045 μB per formula unit.", "The remaining notes are on the crystal's structure and ground state.", "The crystal lies 32 meV per atom above another structure of this formula, a measured one (COD 9013941) in space group Pm-3m."]}, "run_times": {"this_property": ["r²SCAN relaxation in a fixed cell, 5 runs (4 atoms, 4,800 k-points, spin-polarised, 1 step): 11 to 15 s each on 16 vCPUs (AMD EPYC), summing to 66 s."]}}